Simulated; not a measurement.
{"formula": "Bi13O20", "space_group": "I23", "property": "vacancy", "of": {"defect": "Bi vacancy", "charge": 0}, "method": {"name": "r²SCAN supercell, relaxed in a fixed cell", "program": "dft", "known_error": "In 25 pure metals the vacancy's energy was 0.3 eV from the measured one on average and up to 1.1 eV off, and five vacancies other than O's in compounds with a gap were 0.2 to 1.1 eV too low; no alloy or metallic compound was checked, and of magnetic compounds only two oxides, whose O vacancies were 0.3 and 0.9 eV too high."}, "notes": ["Only the neutral defect was calculated, though in a crystal with a gap a charged one may cost less.", "An element's sites are numbered in the order in which the structure lists them.", "The values leave out spin–orbit coupling.", "The remaining notes are on the crystal's structure and ground state.", "r²SCAN can choose the wrong magnetic order, or give one to a crystal that really has none."], "caution": "Some of these results are doubtful; see the notes after them.", "structure": {"cell": {"a": 10.322}, "sites": [["Bi", "2a", 0, 0, 0], ["Bi", "24f", 0.016, 0.1772, 0.6789], ["O", "8c", 0.1187, 0.1187, 0.1187], ["O", "8c", 0.3133, 0.3133, 0.3133], ["O", "24f", 0.0091, 0.3665, 0.2584]], "relaxed_in": "r²SCAN", "starting_structure": "a calculated one from the Materials Project"}, "values": {"formation_energy_with_its_atom_put_in_its_element_eV": null, "element_as": null, "change_of_net_moment_muB": null}, "ground_state": {"method": "r²SCAN", "program": "dft", "energy_above_hull_meV_per_atom": 24, "magnetic_order": "ferromagnetic", "kind_of_order_is_decided_in_this_method": false}, "notes_on_the_results": {"notes": ["Another defect let the crystal relax to a form that is 3 meV per atom lower, so the crystal is unstable at 0 K, and these numbers are for the undistorted form.", "Its energy isn't settled. Of the 33 atoms over 5.0 Å away, it moves 1 by more than the 0.5 Å that is allowed. The largest such move is O's 0.79 Å, so the supercell may be too small for it, or the crystal unstable. In a supercell of 66 atoms that repeats every 10.3 Å, the calculation gave 4.15 eV for the vacancy on Bi2, against rhombohedral Bi (space group R-3m). The cell's net moment changed by −1.00 μB. A lone vacancy's energy in this crystal may be very different, so nothing here counts as a value. A learned potential (PET-OMat) gave DFT its first guess. Eight further starting structures for DFT, on one of the sites, had a new bond between two of the vacancy's anions, or one anion moved into the empty site. Those gave no clearly lower form.", "The remaining notes are on the crystal's structure and ground state.", "The magnetic order is undecided, since the lowest states are too close to rank with confidence.", "The gap depends on the order: in r²SCAN and on the same k-points, another state, with opposed spins and no net moment, has a gap that is 0.06 eV wider.", "Where a spin is spread over several atoms, as here, the gap in r²SCAN was typically about half of HSE06's in our tests."]}, "run_times": {"this_property": ["The learned potential PET-OMat, relaxations of a supercell with a vacancy (65 atoms, 2 defect positions): 85 s on 16 vCPUs (AMD EPYC).", "r²SCAN relaxation in a fixed cell, 12 runs (3×3×3 k-mesh, spin-polarised): from 4.4 min (66 atoms, 7 steps) to 19 min (65 atoms, 26 steps) on 16 vCPUs (AMD EPYC), summing to 1.9 h.", "r²SCAN single point, 4 runs (spin-polarised): from 21 s (33 atoms, 54 k-points) to 4.2 min (65 atoms, 54 k-points) on 16 vCPUs (AMD EPYC), summing to 12 min.", "Together these used 34 vCPU-hours.", "Its runs, timed or not, include those on the perfect crystal, but not any shared ones behind its element's energy."]}}